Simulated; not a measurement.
{"formula": "SbAsTe3", "space_group": "C2/m", "property": "relaxed structure and formation energy", "method": {"name": "r²SCAN+rVV10", "program": "dft", "known_error": "On crystals of molecules or chains in our tests, it missed measured formation enthalpies by 0.07 eV per atom and volumes by 3% on average."}, "notes": ["A learned potential took the relaxation's first steps, and DFT finished it. No distortion of lower symmetry was looked for, except any that an order of spins or orbitals brings, so the crystal may be unstable against one.", "The values with spin–orbit coupling rest on a further run, with no atom moved. All the others leave it out.", "The hull is built from a list of measured and predicted phases of these elements, in the same method. Most of those were relaxed by a learned potential and then loosely by DFT, which in a few left the potential's cell as it was.", "A label such as Te1 counts that element's sites, in the structure's order.", "The formation energy is relative to rhombohedral Sb, grey As and trigonal Te.", "Its two gaps alone don't show whether spin–orbit coupling has inverted the bands.", "Without spin–orbit coupling, a narrow gap in r²SCAN+rVV10 of a compound of Sb, Te, Hg or Tl can be too wide as well as too narrow.", "With spin–orbit coupling a gap in r²SCAN+rVV10 is usually too narrow, unless the bands are inverted, so it needn't be nearer the real one than the gap without."], "caution": "Some of these results are doubtful; see the notes after them.", "values": {"formation_energy_eV_per_atom": -0.052, "energy_above_hull_meV_per_atom": 16, "cohesive_energy_eV_per_atom": 2.73, "band_gap_eV": 0.26, "gap_is_direct": false, "least_direct_gap_eV": 0.43, "density_g_per_cm3": 6.12, "volume_Å3_per_atom": 31.44, "magnetic_order": "none", "formation_energy_with_spin_orbit_eV_per_atom": -0.044, "band_gap_with_spin_orbit_eV": 0.15, "least_direct_gap_with_spin_orbit_eV": 0.3, "dimensions_of_bonding": 1, "is_polar": false, "nearest_neighbours_Å": {"As–Te": 2.66, "Sb–Te": 2.97}, "neighbours": {"Sb": "6 Te (1 at 2.97, 2 at 2.98 and 3 at 3.12 Å) [SbTe₆ octahedron, angles 83 to 95°]", "As": "3 Te (1 at 2.66 and 2 at 2.78 Å)", "Te1": "2 As at 2.78 Å (97° apart) and 1 Sb at 3.12 Å", "Te2": "1 As at 2.66 Å and 2 Sb at 3.12 Å", "Te3": "3 Sb (1 at 2.97 and 2 at 2.98 Å)"}, "lowest_mixture_of_other_formulas": [{"formula": "As2Te3", "space_group": "C2/m", "share_of_atoms": 0.5, "formation_energy_eV_per_atom": -0.007, "structure_is_from": "the Materials Project"}, {"formula": "Sb2Te3", "space_group": "R-3m", "share_of_atoms": 0.5, "formation_energy_eV_per_atom": -0.128, "structure_is_from": "the Materials Project"}], "energy_above_that_mixture_meV_per_atom": 16}, "structure": {"cell": {"a": 14.741, "b": 4.152, "c": 10.345, "beta": 96.65}, "sites": [["Sb", "4i", 0.1983, 0, 0.1414], ["As", "4i", 0.3797, 0, 0.5553], ["Te", "4i", 0.0321, 0, 0.3025], ["Te", "4i", 0.2203, 0, 0.6519], ["Te", "4i", 0.3809, 0, 0.0455]], "relaxed_in": "r²SCAN+rVV10", "before_relaxation": {"source": "a calculated one, made by putting other elements into a structure from the Materials Project or the Crystallography Open Database and relaxing it with the learned potential PET-OMat", "space_group": "C2/m", "cell": {"a": 14.28, "b": 4.239, "c": 10.696, "beta": 99.71}, "sites": [["Sb", "4i", 0.2004, 0, 0.1433], ["As", "4i", 0.3873, 0, 0.5639], ["Te", "4i", 0.0227, 0, 0.2923], ["Te", "4i", 0.2195, 0, 0.6461], ["Te", "4i", 0.3845, 0, 0.0464]]}}, "notes_on_the_results": {"notes": ["With a gap as narrow as this crystal's, r²SCAN+rVV10 can put the wrong valley lowest, as it does in Ge.", "The strongest bonds, judged by their lengths, form chains, and the shortest contact between those is As–Te at 3.22 Å.", "Another structure of this formula, one from Alexandria in space group Pnma, lies 6 meV per atom below the crystal. That structure has a formation energy of −0.057 eV per atom and 31.7 Å³ per atom, and is listed with 20 atoms in its primitive cell. On its own mesh of k-points, that structure's gap is 0.8 eV in r²SCAN+rVV10 (a full calculation, which looks between those k-points, may find it up to 1 eV narrower, or closed).", "No moments survive from a start with parallel spins.", "The band gap is indirect, from a point near k = (0.4, 0, −0.44) to the zone-boundary point k = (1, 0, 0). The least direct gap lies at a point near k = (0.06, 0, 0.29). Here k is in the reciprocal axes of the conventional cell."]}, "run_times": {"relaxation_and_ground_state": ["The learned potential PET-MAD, first guess at the structure, which DFT may not use (10 atoms): 12 s on 4 vCPUs (Intel Xeon).", "r²SCAN+rVV10 single point, 2 runs (10 atoms): 15 s (48 k-points) and 74 s (36 k-points, spin-polarised) on 4 vCPUs (AMD EPYC).", "r²SCAN+rVV10 relaxation, 2 runs (10 atoms): 39 s (120 k-points, 3 steps) and 2.1 min (60 k-points, 14 steps) on 16 vCPUs (AMD EPYC).", "r²SCAN+rVV10 single point with band energies, 5 runs (10 atoms, 96 k-points): from 14 s (bands at 66 k-points) to 16 s (bands at 65 k-points) on 16 vCPUs, summing to 75 s.", "r²SCAN+rVV10+SOC single point with band energies, 2 runs (10 atoms, 48 k-points): 38 s (bands at 13 k-points) and 17 min (with a search for the band edges) on 16 vCPUs.", "Together these used 5.8 vCPU-hours."]}}